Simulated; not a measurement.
{"material": "amorphous SiO₂/largely crystalline HfO₂ with an oxide layer of 50% In and 50% Li, at 3.6×10¹⁴ cations/cm²", "family": "thinner and thicker dipole layers between amorphous silica and largely crystalline hafnia", "design": {"dopant": "Li", "codopant": "In", "share": 50, "cations": 4}, "added_cations_1e14_per_cm2": {"In": 1.81, "Li": 1.81}, "method": "Learned potentials made this structure. NEP89 quenched the two films, and PET-MAD relaxed them, and then, with every mass set to 25 u, melted the middle of the stack at 5000 K, held it at 3200 K for 4.5 ps, cooled it to 1400 K in 9 ps and then to 100 K, and relaxed it. r²SCAN at 500 eV (PAW, Γ point, dipole correction) then relaxed it for up to 12 steps, towards 0.12 eV/Å. Atoms tagged 0 stayed where the potentials put them, and those tagged 2 moved as one body. The undoped stacks' and crystalline oxides' values were calculated beforehand in the DFT code, with the same PAW files. A threshold shift is the vacuum step of a blank, which is the same stack with a layer of HfO₂, less this stack's. The blank's layer has as many cations as this one. What HSE06 adds to the blank is taken from a blank with eight. No cell was tested for whether bonds still join the silica to the hafnia.", "check_against_measurements": "At this dose the method failed its check. With La, Al and Y, mean shifts from the blank were 0.165 V off, where predicting no shift gives 0.166, though the three came out in the measured order. From the stack with no layer, which wasn't the check's zero, they were 0.05 V off. The measured values were interpolated or scaled from other doses, and the other elements and quantities are unchecked at this one. No measured shift was compared for In. No measured shift was compared for Li.", "limits": "There is no silicon channel, gate metal or fixed charge, and the layer was put at the interface by hand. The potentials have no explicit long-range electrostatics. PET-MAD's energies favour large dipoles more than r²SCAN's do, so it probably exaggerates differences between layers. The slab's free faces can set its gap. The melt's height is fixed by an assumed volume for each oxide, which the added thickness mostly repeats.", "note": "This is one small glass. Its step scatters from glass to glass by 0.6 to 1.2 V, depending on the layer, so only the mean of many is a prediction. A state's shares are as the DFT code divides it among the atoms, and another division would give other shares.", "zero_of_the_shifts": "The blank only adds HfO₂ to HfO₂, which should shift nothing, yet its vacuum step lies 0.21 ± 0.05 V from that of the stack with no layer, for an unknown cause. So the zero of these shifts is unsure by about that much, and those from the blank were mostly more negative than the measured ones.", "threshold_shift_of_all_cells_V": {"mean": -0.477, "standard_error": 0.083, "cells": 128, "mean_from_the_stack_with_no_layer": -0.264}, "r2SCAN": {"vacuum_step_hafnia_less_silica_eV": 0.218, "slab_gap_eV": 2.272, "highest_filled_state_shares": {"O": 0.96, "Si": 0.0, "Hf": 0.04, "Li": 0.0, "In": 0.0}, "lowest_empty_state_shares": {"O": 0.51, "Si": 0.05, "Hf": 0.02, "Li": 0.01, "In": 0.41}, "threshold_shift_V": -1.728, "largest_force_left_eV_per_angstrom": 0.065, "dopants": {"In": {"effective_coordination_number": 4.94, "oxygen_bond_angstrom": 2.151, "share_of_its_oxygens_on_Si": 0.6, "share_of_its_oxygens_on_Hf": 0.6}, "Li": {"effective_coordination_number": 2.36, "oxygen_bond_angstrom": 1.981, "share_of_its_oxygens_on_Si": 0.4, "share_of_its_oxygens_on_Hf": 1.0}}, "Si_O_Si_bridges": 42, "oxygens_on_one_Si": 12, "O_O_bonds": 0}, "structure_from_the_learned_potentials": {"cell_angstrom": [10.5, 10.5, 27.0], "elements": "O O O O O O Si O Si Si Si O O O O O Si Si Si O O O O O O Si Si Si O O O Si O O O O Si O O O O Si O O O O Si Si O O Si Si O O Si O O O O O Si Si Si Si O O O Si O O O Si O O Hf O O Hf O Hf O O O Hf O Hf O O O O Hf O Hf Hf Hf Hf O O O O O O Hf O O O Hf O Hf O O O O Hf O O Hf Hf O O O Hf O O Hf O Hf O O O Hf Hf O O O Hf Hf O O O O Hf O O Li In In O O O O Li", "tags": "10111001101101000101001001100010000101111001000010001111001111100101010121112212222122111221211121121122211112112222121221122112211122122111222111111111", "positions_angstrom": [[7.769, 2.474, 9.844], [5.072, 6.774, 6.318], [5.395, 6.512, 10.048], [7.599, 4.622, 11.198], [0.491, 8.415, 11.8], [7.881, 7.636, 5.981], [1.552, 8.604, 6.324], [5.152, 9.098, 9.892], [4.64, 5.21, 9.384], [4.148, 9.952, 6.156], [7.602, 9.907, 11.144], [3.646, 4.645, 10.518], [2.979, 3.093, 6.226], [3.248, 0.999, 13.772], [3.766, 5.393, 8.048], [9.77, 1.144, 8.413], [4.413, 2.364, 6.457], [6.207, 5.805, 15.663], [8.202, 1.289, 8.817], [5.887, 4.19, 9.158], [1.189, 4.68, 7.807], [5.832, 3.13, 6.149], [9.112, 10.183, 11.68], [2.469, 7.542, 7.188], [9.342, 5.638, 5.26], [1.589, 7.342, 11.066], [3.847, 9.438, 10.788], [9.357, 4.074, 5.707], [6.7, 7.83, 8.173], [0.802, 9.751, 7.187], [1.045, 6.61, 9.732], [0.252, 5.694, 8.668], [4.373, 0.968, 5.609], [9.897, 6.681, 7.668], [2.63, 5.498, 5.725], [7.318, 8.18, 10.831], [3.447, 0.871, 8.61], [8.014, 3.139, 13.969], [0.518, 9.914, 9.79], [5.494, 3.01, 11.442], [9.409, 6.131, 11.937], [7.42, 2.819, 6.429], [1.883, 1.278, 8.427], [4.116, 4.276, 13.196], [0.444, 3.66, 5.619], [4.423, 2.023, 8.045], [1.805, 4.212, 6.351], [0.62, 0.262, 8.426], [6.116, 8.782, 14.47], [3.784, 10.035, 7.749], [9.432, 7.019, 6.128], [6.34, 7.835, 6.595], [2.772, 8.268, 10.466], [9.759, 4.792, 9.605], [6.142, 7.894, 9.666], [2.69, 2.585, 11.743], [8.34, 2.939, 5.021], [7.462, 1.465, 7.362], [4.039, 9.401, 12.36], [3.534, 0.426, 10.176], [2.053, 1.586, 12.853], [9.324, 4.713, 11.155], [3.92, 3.633, 11.75], [3.541, 6.37, 6.773], [8.438, 3.956, 7.105], [7.65, 10.458, 9.593], [2.795, 9.296, 5.451], [6.673, 3.508, 10.396], [5.598, 9.187, 6.031], [6.531, 10.436, 12.162], [0.24, 7.899, 5.584], [0.167, 9.951, 11.354], [8.092, 3.118, 19.961], [1.091, 0.509, 12.125], [7.831, 8.492, 15.389], [9.812, 7.906, 15.534], [8.091, 10.119, 19.962], [4.253, 1.364, 20.458], [6.384, 5.686, 13.988], [1.588, 6.613, 21.553], [8.135, 1.366, 21.918], [0.12, 6.615, 20.159], [0.119, 3.115, 20.161], [5.134, 3.05, 17.548], [2.882, 4.864, 21.929], [1.588, 3.113, 21.554], [8.552, 10.49, 15.796], [4.73, 6.364, 16.046], [9.535, 1.372, 18.319], [8.135, 4.865, 21.916], [6.842, 3.112, 21.548], [1.647, 7.908, 14.628], [9.505, 4.864, 20.446], [10.415, 3.12, 17.777], [2.556, 1.451, 15.785], [8.543, 10.176, 17.927], [0.442, 1.363, 21.974], [9.997, 3.55, 12.009], [10.404, 5.335, 14.442], [5.696, 1.362, 21.979], [6.688, 1.593, 17.288], [9.685, 4.835, 18.309], [1.588, 10.112, 21.554], [0.441, 4.865, 21.975], [2.842, 6.617, 19.972], [4.292, 1.349, 18.314], [0.04, 7.143, 13.672], [4.353, 4.775, 18.312], [7.751, 1.817, 15.61], [0.118, 10.113, 20.163], [1.882, 6.942, 17.237], [9.478, 2.847, 15.995], [5.366, 10.113, 20.166], [6.842, 6.612, 21.547], [2.883, 1.367, 21.93], [5.695, 8.362, 21.979], [5.077, 10.142, 17.568], [9.505, 1.364, 20.446], [7.401, 6.702, 16.266], [2.84, 3.118, 19.971], [8.093, 6.617, 19.961], [3.67, 6.597, 17.761], [6.129, 1.489, 14.413], [2.883, 8.366, 21.928], [4.254, 8.363, 20.456], [9.664, 8.614, 18.089], [0.966, 8.48, 16.432], [5.695, 4.863, 21.979], [8.134, 8.365, 21.916], [6.862, 9.256, 17.296], [5.132, 10.321, 13.772], [9.998, 3.519, 14.049], [0.441, 8.362, 21.976], [5.366, 3.113, 20.166], [1.196, 2.272, 14.089], [6.842, 10.112, 21.548], [9.506, 8.363, 20.446], [8.546, 7.984, 13.521], [4.274, 10.407, 15.833], [4.28, 8.429, 18.27], [5.367, 6.612, 20.164], [4.253, 4.863, 20.458], [2.84, 10.119, 19.972], [1.533, 10.365, 16.435], [2.982, 6.712, 13.831], [7.436, 6.652, 12.472], [5.852, 3.512, 13.969], [1.619, 2.79, 16.933], [4.134, 2.743, 15.958], [6.343, 4.2, 16.096], [1.774, 6.432, 12.363], [8.679, 6.417, 17.948]]}, "structure_after_r2SCAN": {"cell_angstrom": [10.5, 10.5, 27.0], "elements": "O O O O O O Si O Si Si Si O O O O O Si Si Si O O O O O O Si Si Si O O O Si O O O O Si O O O O Si O O O O Si Si O O Si Si O O Si O O O O O Si Si Si Si O O O Si O O O Si O O Hf O O Hf O Hf O O O Hf O Hf O O O O Hf O Hf Hf Hf Hf O O O O O O Hf O O O Hf O Hf O O O O Hf O O Hf Hf O O O Hf O O Hf O Hf O O O Hf Hf O O O Hf Hf O O O O Hf O O Li In In O O O O Li", "tags": "10111001101101000101001001100010000101111001000010001111001111100101010121112212222122111221211121121122211112112222121221122112211122122111222111111111", "positions_angstrom": [[7.798, 2.469, 9.828], [5.072, 6.774, 6.318], [5.41, 6.531, 10.034], [7.675, 4.612, 11.174], [0.621, 8.383, 11.761], [7.881, 7.636, 5.981], [1.552, 8.604, 6.324], [5.242, 9.134, 9.87], [4.682, 5.217, 9.371], [4.148, 9.952, 6.156], [7.729, 9.884, 11.095], [3.719, 4.633, 10.511], [2.979, 3.093, 6.226], [3.486, 0.992, 13.701], [3.766, 5.393, 8.048], [9.77, 1.144, 8.413], [4.413, 2.364, 6.457], [6.501, 5.873, 15.584], [8.202, 1.289, 8.817], [5.95, 4.222, 9.126], [1.189, 4.68, 7.807], [5.832, 3.13, 6.149], [9.233, 10.175, 11.638], [2.469, 7.542, 7.188], [9.342, 5.638, 5.26], [1.707, 7.322, 11.003], [3.939, 9.438, 10.78], [9.357, 4.074, 5.707], [6.7, 7.83, 8.173], [0.802, 9.751, 7.187], [1.09, 6.622, 9.683], [0.252, 5.694, 8.668], [4.373, 0.968, 5.609], [9.897, 6.681, 7.668], [2.63, 5.498, 5.725], [7.408, 8.168, 10.801], [3.447, 0.871, 8.61], [8.237, 3.199, 13.923], [0.594, 9.906, 9.777], [5.562, 2.976, 11.379], [9.533, 6.084, 11.931], [7.42, 2.819, 6.429], [1.883, 1.278, 8.427], [4.263, 4.27, 13.177], [0.444, 3.66, 5.619], [4.423, 2.023, 8.045], [1.805, 4.212, 6.351], [0.62, 0.262, 8.426], [6.426, 8.786, 14.382], [3.784, 10.035, 7.749], [9.432, 7.019, 6.128], [6.34, 7.835, 6.595], [2.872, 8.271, 10.408], [9.764, 4.792, 9.574], [6.19, 7.895, 9.678], [2.813, 2.563, 11.716], [8.34, 2.939, 5.021], [7.462, 1.465, 7.362], [4.198, 9.36, 12.34], [3.578, 0.419, 10.167], [2.229, 1.544, 12.832], [9.386, 4.678, 11.14], [4.035, 3.622, 11.738], [3.541, 6.37, 6.773], [8.438, 3.956, 7.105], [7.724, 10.421, 9.548], [2.795, 9.296, 5.451], [6.729, 3.531, 10.376], [5.598, 9.187, 6.031], [6.653, 10.446, 12.078], [0.24, 7.899, 5.584], [0.293, 9.925, 11.351], [8.744, 3.19, 19.849], [1.252, 0.443, 12.141], [8.156, 8.563, 15.326], [10.106, 7.894, 15.489], [8.743, 10.192, 19.85], [4.905, 1.437, 20.347], [6.586, 5.681, 13.92], [2.24, 6.686, 21.442], [8.787, 1.439, 21.807], [0.772, 6.688, 20.048], [0.771, 3.188, 20.05], [5.533, 3.131, 17.458], [3.534, 4.936, 21.818], [2.24, 3.186, 21.442], [8.975, 10.526, 15.661], [5.032, 6.433, 15.951], [10.093, 1.402, 18.215], [8.787, 4.938, 21.805], [7.494, 3.185, 21.436], [1.921, 7.875, 14.513], [10.157, 4.937, 20.334], [10.825, 3.188, 17.63], [2.928, 1.459, 15.728], [9.096, 10.237, 17.822], [1.094, 1.436, 21.862], [10.126, 3.504, 11.918], [10.689, 5.318, 14.383], [6.348, 1.435, 21.868], [7.094, 1.68, 17.173], [10.243, 4.934, 18.191], [2.24, 10.185, 21.442], [1.093, 4.937, 21.864], [3.494, 6.69, 19.86], [4.757, 1.414, 18.209], [0.273, 7.129, 13.634], [4.873, 4.877, 18.213], [8.086, 1.805, 15.47], [0.77, 10.186, 20.051], [2.298, 7.053, 17.187], [9.799, 2.866, 15.905], [6.018, 10.186, 20.055], [7.494, 6.685, 21.436], [3.535, 1.44, 21.819], [6.347, 8.435, 21.867], [5.546, 10.211, 17.494], [10.157, 1.437, 20.335], [7.705, 6.767, 16.164], [3.492, 3.191, 19.859], [8.745, 6.69, 19.849], [4.077, 6.684, 17.722], [6.437, 1.44, 14.305], [3.535, 8.438, 21.816], [4.907, 8.436, 20.345], [10.236, 8.696, 17.991], [1.308, 8.494, 16.331], [6.347, 4.936, 21.867], [8.786, 8.438, 21.804], [7.353, 9.364, 17.228], [5.367, 10.294, 13.724], [10.229, 3.531, 13.96], [1.093, 8.435, 21.864], [6.018, 3.186, 20.055], [1.409, 2.258, 14.053], [7.494, 10.185, 21.437], [10.158, 8.436, 20.334], [8.825, 8.033, 13.454], [4.629, 10.447, 15.794], [4.834, 8.469, 18.166], [6.019, 6.685, 20.053], [4.905, 4.936, 20.346], [3.492, 10.192, 19.86], [1.87, 10.387, 16.297], [3.175, 6.569, 13.757], [7.616, 6.719, 12.495], [5.956, 3.483, 14.076], [2.049, 2.835, 16.845], [4.555, 2.795, 15.808], [6.678, 4.291, 16.054], [1.94, 6.388, 12.268], [9.116, 6.43, 17.87]]}, "run_times": ["melt and quench of 2 cells with the learned potential PET-MAD, 64 runs (152 atoms): 3,425 to 6,943 s each on 4 vCPUs (AMD EPYC, Intel Xeon).", "r²SCAN relaxation, 128 runs (152 atoms): 103 to 882 s each on 16 vCPUs (AMD EPYC, Intel Xeon).", "HSE06 single point, 4 runs (152 atoms): 341 to 690 s each on 16 vCPUs (AMD EPYC, Intel Xeon)."]}